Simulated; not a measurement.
{"formula": "Mg3(BO3)F3", "space_group": "P6_3/m", "property": "large polarons", "method": {"name": "r²SCAN, by Fröhlich's model and Feynman's solution of it, from the band masses, the Born charges and the vibrations at Γ", "program": "dft", "known_error": "In our tests on six simple semiconductors and halides, the electrons' coupling lay within 20% of the value that follows from measurements in five (listed by Devreese, arXiv:cond-mat/0004497) and was half of it in CuCl (whose measured phonon we took from memory), and holes, edges of d or f bands and compounds of Pb, Bi or Po weren't tested."}, "notes": ["Masses are in electron masses, at the polar phonons' energy from each band edge, and α is the Fröhlich coupling. The model leaves out short-range forces, which can trap a carrier whatever its α.", "Here k is in the reciprocal vectors of the cell that is given.", "The remaining notes are on the crystal's structure and ground state.", "The gap in r²SCAN is typically 20 to 30% too narrow, by our tests."], "caution": "Some of these results are doubtful; see the notes after them.", "values": {"electron_frohlich_coupling": 2.48, "electron_polaron_binding_meV": 207, "electron_polaron_mass_m_e": 0.84, "hole_frohlich_coupling": 18.1, "hole_polaron_binding_meV": null, "hole_polaron_mass_m_e": null, "mean_longitudinal_polar_phonon_meV": 80}, "structure": {"cell": {"a": 8.806, "c": 3.088}, "sites": [["Mg", "6h", 0.367, 0.0299, 0.25], ["B", "2c", "1/3", "2/3", 0.25], ["O", "6h", 0.1545, 0.6042, 0.25], ["F", "6h", 0.3, 0.2101, 0.25]], "relaxed_in": "r²SCAN", "starting_structure": "a calculated one from the Materials Project"}, "ground_state": {"method": "r²SCAN", "program": "dft", "energy_above_hull_meV_per_atom": 0, "magnetic_order": "none"}, "notes_on_the_results": {"notes": ["ε∞ is 2.27 and ε₀ is 5.53, and 1/ε∞ − 1/ε₀, as a mean over directions, is 0.260. The longitudinal polar modes that screen most lie between 56 and 165 meV.", "Electrons, at Γ: the conductivity mass is 0.51, and α uses ⟨√m⟩² = 0.52. Summed over the polar modes, α is 2.48, and with a mean phonon of 81 meV the length √(ħ/2mω) is 9.6 Å. The polaron is bound by 207 meV, and its mass is 0.84.", "Holes, at a point near k = (0, 0, 0.26): the conductivity mass is 27, and α uses ⟨√m⟩² = 27. Summed over the polar modes, α is 18.09, and with a mean phonon of 80 meV the length √(ħ/2mω) is 1.3 Å. The polaron is bound by 3010 meV, and its mass is 53000. The polaron's binding and mass count as no value, since so strongly coupled a carrier may well trap itself and hop, which a large polaron's model doesn't describe."]}, "run_times": {"this_property": ["r²SCAN DFPT Γ-point phonons, permittivity and Born charges with their ground state (20 atoms, 72 k-points, further k-points of its own for the field's response): 29 s on 16 vCPUs (AMD EPYC).", "r²SCAN single point with band energies, 2 runs (20 atoms, 72 k-points): 7 s (bands at 49 k-points) and 10 s (bands at 64 k-points) on 16 vCPUs (AMD EPYC).", "r²SCAN single point with band energies (20 atoms, 72 k-points, bands at 1 k-point): 8 s on 4 vCPUs (AMD EPYC).", "Together these used 13 vCPU-minutes."]}}